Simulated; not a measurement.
{"material": "amorphous SiO₂/largely crystalline HfO₂ with an oxide layer of 75% V and 25% Zr", "family": "dipole layers between amorphous silica and largely crystalline hafnia", "design": {"dopant": "Zr", "codopant": "V", "share": 75}, "added_cations_1e14_per_cm2": {"V": 5.44, "Zr": 1.81}, "method": "Learned potentials made this structure. NEP89 quenched the two films, and PET-MAD relaxed them, and then, with every mass set to 25 u, melted the middle of the stack at 5000 K, held it at 3200 K for 4.5 ps, cooled it to 1400 K in 9 ps and then to 100 K, and relaxed it. r²SCAN at 500 eV (PAW, Γ point, dipole correction) then relaxed it for up to 12 steps, towards 0.12 eV/Å. Atoms tagged 0 stayed where the potentials put them, and those tagged 2 moved as one body. The undoped stacks' and crystalline oxides' values were calculated beforehand in the DFT code, with the same PAW files. A threshold shift is the vacuum step of a blank, which is the same stack with a layer of HfO₂, less this stack's.", "check_against_measurements": "This method missed its check: for six elements, differences between mean shifts were 0.32 V off, where 0.25 was allowed and predicting no change gives 0.44. That supports a large change's direction, and not its size. The other quantities are unchecked. No measured shift was compared for V. No measured shift was compared for Zr.", "limits": "There is no silicon channel, gate metal or fixed charge, and the layer was put at the interface by hand. The potentials have no explicit long-range electrostatics. PET-MAD's energies favour large dipoles more than r²SCAN's do, so it probably exaggerates differences between layers. The slab's free faces can set its gap. The melt's height is fixed by an assumed volume for each oxide, which the added thickness mostly repeats.", "note": "This is one small glass. Its step scatters from glass to glass by 0.6 to 1.2 V, depending on the layer, so only the mean of many is a prediction. A state's shares are as the DFT code divides it among the atoms, and another division would give other shares.", "zero_of_the_shifts": "The blank only adds HfO₂ to HfO₂, which should shift nothing, yet its vacuum step lies 0.26 ± 0.05 V from that of the stack with no layer, for an unknown cause. So the zero of these shifts is unsure by about that much, and those from the blank were mostly more negative than the measured ones. This layer's mean shift is negative from the blank and positive from the stack with no layer, so the calculation doesn't show which way it moves a threshold.", "threshold_shift_of_all_cells_V": {"mean": -0.141, "standard_error": 0.065, "cells": 125, "mean_from_the_stack_with_no_layer": 0.126}, "r2SCAN": {"vacuum_step_hafnia_less_silica_eV": -3.057, "slab_gap_eV": 0.678, "highest_filled_state_shares": {"Si": 0.02, "O": 0.93, "Hf": 0.01, "V": 0.04, "Zr": 0.0}, "lowest_empty_state_shares": {"Si": 0.0, "O": 0.25, "Hf": 0.03, "V": 0.72, "Zr": 0.0}, "threshold_shift_V": 1.035, "largest_force_left_eV_per_angstrom": 0.744, "dopants": {"V": {"effective_coordination_number": 3.84, "oxygen_bond_angstrom": 1.729, "share_of_its_oxygens_on_Si": 0.24, "share_of_its_oxygens_on_Hf": 0.56}, "Zr": {"effective_coordination_number": 6.06, "oxygen_bond_angstrom": 2.115, "share_of_its_oxygens_on_Si": 0.15, "share_of_its_oxygens_on_Hf": 0.77}}, "Si_O_Si_bridges": 42, "oxygens_on_one_Si": 12, "O_O_bonds": 0}, "structure_from_the_learned_potentials": {"cell_angstrom": [10.5, 10.5, 30.0], "elements": "Si O Si O Si O Si Si O O O Si O Si O O O Si O O O O Si O Si O O O O Si O O O O O O Si Si Si Si Si O O O O O Si O O O O O O O O O Si O O O Si Si O O O Si O Si O O Si Si O O Hf Hf O O Hf O Hf O O O O Hf Hf O Hf O Hf O O Hf O O O O O Hf O Hf O O O O Hf O O O O Hf O O Hf O O Hf Hf O O Hf O Hf Hf O Hf O O O Hf O O O Hf O O O O O O Hf Hf O O O V O O Zr V O O O O O V O O V O O O Zr O O O V V O O", "tags": "010100001111110111111101100110010010111010000111100000100001010011010010121221122121122112221112211121211111221211112211122212121221221222121222111111111111111111111111111", "positions_angstrom": [[3.743, 9.258, 7.303], [4.858, 3.675, 10.979], [0.996, 9.025, 6.462], [3.759, 1.353, 10.749], [5.669, 6.847, 7.469], [3.729, 0.395, 7.517], [1.188, 6.043, 6.142], [9.689, 3.949, 5.911], [9.673, 7.978, 14.933], [0.087, 6.161, 13.222], [9.82, 10.297, 19.249], [8.601, 0.222, 8.912], [1.507, 7.912, 10.489], [1.535, 4.381, 10.857], [6.398, 7.084, 8.894], [8.975, 4.151, 12.989], [4.406, 3.001, 13.606], [8.22, 1.064, 15.603], [0.205, 4.658, 9.976], [8.348, 9.088, 8.424], [6.388, 4.547, 12.75], [0.954, 3.734, 12.235], [3.985, 4.706, 6.264], [7.135, 9.871, 12.502], [0.032, 4.515, 13.322], [5.349, 4.508, 5.338], [6.988, 3.467, 7.172], [8.806, 10.499, 10.526], [3.463, 9.451, 11.662], [10.188, 5.199, 8.576], [9.614, 4.097, 7.538], [8.321, 10.176, 16.41], [8.946, 6.193, 8.861], [3.477, 3.138, 6.502], [8.027, 6.593, 13.349], [4.702, 2.614, 8.584], [5.461, 3.272, 12.412], [7.71, 5.013, 13.491], [3.946, 2.776, 10.015], [4.295, 1.884, 7.199], [6.284, 0.544, 13.208], [2.595, 9.152, 6.154], [4.532, 5.652, 7.514], [8.241, 4.316, 5.205], [0.747, 9.041, 8.072], [2.463, 3.429, 9.922], [9.482, 7.337, 13.45], [7.928, 7.989, 10.695], [9.513, 8.67, 12.51], [8.18, 1.117, 6.167], [0.695, 7.567, 5.795], [9.844, 1.242, 8.177], [0.072, 10.287, 5.973], [0.232, 5.026, 5.325], [1.715, 10.486, 9.87], [2.716, 5.594, 5.738], [6.854, 4.629, 6.02], [5.634, 1.477, 6.387], [7.288, 1.22, 8.578], [6.288, 1.858, 12.267], [9.772, 1.103, 6.525], [8.348, 9.293, 11.554], [5.046, 8.304, 6.966], [3.22, 8.6, 8.696], [7.518, 4.661, 15.083], [7.971, 7.563, 9.138], [6.85, 6.189, 6.53], [1.759, 8.956, 9.322], [0.929, 5.877, 7.753], [10.278, 2.436, 5.727], [2.638, 0.268, 11.152], [7.044, 1.832, 7.082], [4.372, 0.686, 17.009], [3.128, 3.152, 22.782], [0.764, 2.07, 15.375], [1.879, 6.644, 24.368], [5.982, 4.898, 24.792], [3.908, 3.613, 18.862], [2.839, 10.145, 20.667], [0.733, 4.895, 24.795], [1.88, 3.146, 24.368], [5.361, 3.231, 16.19], [8.377, 3.146, 22.782], [4.249, 1.524, 21.056], [4.724, 8.487, 17.54], [9.791, 8.394, 23.264], [7.129, 3.147, 24.369], [4.405, 7.152, 11.384], [5.624, 1.189, 19.489], [0.735, 8.395, 24.788], [4.542, 8.398, 23.264], [5.656, 10.148, 22.979], [6.968, 1.251, 20.989], [5.611, 5.011, 19.423], [7.934, 2.303, 16.67], [0.735, 1.397, 24.791], [8.376, 6.649, 22.782], [2.023, 9.555, 18.516], [1.786, 1.463, 20.278], [2.892, 9.736, 13.643], [3.176, 4.9, 24.74], [5.486, 8.351, 19.503], [0.405, 6.643, 22.979], [1.722, 8.481, 20.868], [6.795, 10.088, 19.093], [9.745, 8.056, 17.669], [0.102, 1.669, 19.149], [9.426, 3.326, 19.312], [0.407, 3.147, 22.978], [3.126, 10.146, 22.78], [7.053, 4.906, 20.898], [9.792, 4.894, 23.265], [4.301, 4.766, 21.141], [4.188, 6.587, 19.355], [0.399, 8.501, 19.19], [4.231, 8.414, 21.152], [8.426, 1.4, 24.74], [1.878, 10.145, 24.365], [8.106, 6.692, 20.661], [9.554, 8.27, 20.892], [1.267, 3.768, 18.744], [9.792, 1.397, 23.264], [5.984, 1.396, 24.794], [7.128, 6.647, 24.367], [7.982, 3.044, 20.731], [3.177, 8.397, 24.739], [2.743, 6.644, 20.714], [3.176, 1.398, 24.733], [2.645, 3.0, 16.242], [8.423, 4.898, 24.737], [4.542, 4.898, 23.265], [9.625, 5.011, 21.192], [8.427, 8.397, 24.74], [8.376, 10.148, 22.783], [2.89, 3.261, 20.691], [5.656, 3.147, 22.98], [3.127, 6.647, 22.782], [5.985, 8.399, 24.791], [2.928, 9.224, 15.812], [0.403, 10.146, 22.978], [2.785, 5.524, 17.14], [4.544, 1.397, 23.263], [7.13, 10.147, 24.369], [5.656, 6.649, 22.977], [2.355, 0.974, 14.844], [0.43, 3.924, 14.767], [3.536, 9.642, 17.291], [9.478, 1.472, 21.108], [6.402, 3.019, 19.336], [4.154, 1.841, 15.201], [0.012, 5.011, 19.662], [9.288, 5.932, 19.014], [1.687, 4.832, 20.979], [7.016, 8.423, 20.996], [9.548, 1.312, 14.745], [4.762, 0.18, 13.794], [8.718, 8.44, 16.33], [1.797, 0.51, 12.507], [0.392, 1.616, 17.235], [2.653, 4.033, 17.616], [4.269, 10.161, 19.341], [2.353, 5.641, 11.376], [6.694, 6.754, 19.205], [8.236, 10.09, 20.623], [1.122, 6.522, 19.351], [7.383, 7.6, 16.389], [6.768, 4.839, 17.658], [6.919, 3.762, 16.421], [2.865, 7.333, 11.663], [6.888, 1.035, 14.657], [2.542, 7.798, 13.344]]}, "structure_after_r2SCAN": {"cell_angstrom": [10.5, 10.5, 30.0], "elements": "Si O Si O Si O Si Si O O O Si O Si O O O Si O O O O Si O Si O O O O Si O O O O O O Si Si Si Si Si O O O O O Si O O O O O O O O O Si O O O Si Si O O O Si O Si O O Si Si O O Hf Hf O O Hf O Hf O O O O Hf Hf O Hf O Hf O O Hf O O O O O Hf O Hf O O O O Hf O O O O Hf O O Hf O O Hf Hf O O Hf O Hf Hf O Hf O O O Hf O O O Hf O O O O O O Hf Hf O O O V O O Zr V O O O O O V O O V O O O Zr O O O V V O O", "tags": "010100001111110111111101100110010010111010000111100000100001010011010010121221122121122112221112211121211111221211112211122212121221221222121222111111111111111111111111111", "positions_angstrom": [[3.743, 9.258, 7.303], [5.011, 3.676, 10.992], [0.996, 9.025, 6.462], [3.77, 1.452, 10.823], [5.669, 6.847, 7.469], [3.729, 0.395, 7.517], [1.188, 6.043, 6.142], [9.689, 3.949, 5.911], [10.091, 8.142, 14.879], [0.364, 6.187, 13.274], [11.032, 10.499, 19.489], [8.609, 0.216, 8.888], [1.59, 7.967, 10.541], [1.604, 4.452, 10.843], [6.398, 7.084, 8.894], [9.286, 4.152, 13.298], [4.978, 3.154, 13.704], [8.632, 1.17, 15.589], [0.25, 4.688, 9.984], [8.327, 9.087, 8.409], [6.849, 4.582, 12.468], [1.107, 3.732, 12.223], [3.985, 4.706, 6.264], [7.394, 9.862, 12.531], [0.363, 4.544, 13.415], [5.349, 4.508, 5.338], [6.988, 3.467, 7.172], [8.917, 10.475, 10.483], [3.683, 9.513, 11.661], [10.188, 5.199, 8.576], [9.614, 4.097, 7.538], [8.726, 10.267, 16.387], [8.946, 6.193, 8.861], [3.477, 3.138, 6.502], [8.325, 6.623, 13.483], [4.702, 2.614, 8.584], [5.83, 3.327, 12.323], [7.978, 5.045, 13.479], [4.022, 2.832, 10.038], [4.295, 1.884, 7.199], [6.642, 0.626, 13.171], [2.595, 9.152, 6.154], [4.532, 5.652, 7.514], [8.241, 4.316, 5.205], [0.747, 9.041, 8.072], [2.583, 3.562, 9.912], [9.782, 7.383, 13.464], [8.001, 7.966, 10.694], [9.723, 8.626, 12.42], [8.18, 1.117, 6.167], [0.695, 7.567, 5.795], [9.844, 1.242, 8.177], [0.072, 10.287, 5.973], [0.232, 5.026, 5.325], [1.781, 10.494, 9.949], [2.716, 5.594, 5.738], [6.854, 4.629, 6.02], [5.634, 1.477, 6.387], [7.288, 1.22, 8.578], [6.605, 1.885, 12.157], [9.772, 1.103, 6.525], [8.522, 9.256, 11.51], [5.046, 8.304, 6.966], [3.22, 8.6, 8.696], [7.41, 4.654, 14.98], [7.973, 7.559, 9.124], [6.85, 6.189, 6.53], [1.774, 8.988, 9.331], [0.929, 5.877, 7.753], [10.278, 2.436, 5.727], [2.739, 0.281, 11.212], [7.044, 1.832, 7.082], [5.074, 0.712, 16.831], [4.302, 3.411, 22.933], [1.282, 2.196, 15.522], [3.053, 6.903, 24.519], [7.156, 5.158, 24.943], [5.138, 3.628, 19.098], [4.039, 10.361, 20.798], [1.907, 5.154, 24.946], [3.054, 3.405, 24.519], [5.578, 3.326, 16.609], [9.551, 3.405, 22.933], [5.424, 1.783, 21.27], [5.755, 8.673, 17.646], [10.965, 8.653, 23.415], [8.303, 3.406, 24.52], [4.479, 7.152, 11.253], [6.804, 1.512, 19.752], [1.909, 8.654, 24.939], [5.716, 8.657, 23.415], [6.83, 10.407, 23.13], [8.168, 1.538, 21.193], [6.741, 5.231, 19.633], [8.222, 2.423, 16.628], [1.909, 1.656, 24.942], [9.55, 6.908, 22.932], [3.112, 9.673, 18.521], [2.974, 1.626, 20.439], [3.28, 9.758, 13.663], [4.35, 5.159, 24.891], [6.636, 8.608, 19.54], [1.579, 6.902, 23.13], [2.888, 8.722, 20.92], [7.964, 10.391, 19.263], [10.834, 8.548, 17.601], [1.262, 1.914, 19.341], [10.68, 3.66, 19.474], [1.581, 3.406, 23.129], [4.3, 10.405, 22.931], [8.208, 5.155, 21.098], [10.966, 5.154, 23.416], [5.414, 5.028, 21.288], [5.348, 6.818, 19.484], [1.477, 8.657, 19.223], [5.421, 8.669, 21.259], [9.6, 1.659, 24.891], [3.052, 10.404, 24.516], [9.272, 6.937, 20.813], [10.719, 8.491, 21.044], [2.594, 3.836, 18.99], [10.966, 1.656, 23.415], [7.158, 1.656, 24.944], [8.302, 6.906, 24.518], [9.201, 3.346, 20.884], [4.351, 8.656, 24.89], [3.925, 6.905, 20.837], [4.35, 1.657, 24.884], [3.168, 3.099, 16.321], [9.597, 5.157, 24.888], [5.716, 5.157, 23.416], [10.789, 5.259, 21.345], [9.601, 8.656, 24.891], [9.55, 10.407, 22.934], [4.009, 3.471, 20.797], [6.83, 3.406, 23.131], [4.301, 6.906, 22.932], [7.159, 8.658, 24.942], [3.798, 9.117, 15.79], [1.577, 10.405, 23.129], [3.953, 5.499, 17.283], [5.718, 1.656, 23.414], [8.304, 10.406, 24.52], [6.83, 6.908, 23.128], [2.81, 1.006, 14.951], [0.953, 4.013, 14.813], [4.44, 9.653, 17.216], [10.67, 1.772, 21.229], [7.707, 3.293, 19.467], [4.586, 1.919, 15.211], [1.271, 5.245, 19.837], [10.57, 6.305, 19.22], [2.798, 5.097, 21.123], [8.183, 8.671, 21.097], [10.049, 1.462, 14.92], [5.142, 0.296, 13.783], [9.522, 8.658, 16.452], [2.005, 0.468, 12.644], [1.031, 1.849, 17.422], [3.922, 3.977, 17.638], [5.448, 10.48, 19.449], [2.387, 5.716, 11.422], [7.844, 6.942, 19.37], [9.4, 10.328, 20.772], [2.395, 6.722, 19.405], [8.397, 7.664, 16.874], [7.327, 5.032, 17.618], [7.206, 3.87, 16.472], [2.975, 7.378, 11.662], [7.369, 1.164, 14.554], [2.79, 7.863, 13.376]]}, "run_times": ["melt and quench of 2 cells with the learned potential PET-MAD, 64 runs (171 atoms): 2,370 to 6,006 s each on 4 vCPUs (AMD EPYC, Intel Xeon).", "r²SCAN relaxation, 128 runs (171 atoms): 114 to 1,258 s each on 16 vCPUs (AMD EPYC, Intel Xeon).", "HSE06 single point, 3 runs (171 atoms): 1,173 to 1,382 s each on 16 vCPUs (Intel Xeon)."]}